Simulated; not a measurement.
{"formula": "PdCu2Ga3", "space_group": "Pmc2_1", "property": "Bader charges", "method": {"name": "r²SCAN, with Bader's analysis of the density", "program": "our DFT code", "known_error": "In our tests on over 100 crystals, our DFT code's and VASP's mean charges of an element differed by 0.01 e in the median, and by about 0.3 e at most, in perchlorates, where our DFT code's match a calculation with all the electrons."}, "notes": ["Sites are numbered by element in the order of the structure's list, and are given only where an element's atoms differ by 0.05 e or more.", "A Bader charge is not an oxidation state: in a salt it's usually smaller, and in an alloy it also counts how the atoms share the space.", "Our own script averages the atoms' charges, and gives any maximum of the density on a bond between two like atoms of a non-metal or metalloid to those atoms.", "Electrons between the atoms, as in an electride, count as an atom's unless the density has a maximum there."], "structure": {"cell": {"a": 3.944, "b": 8.359, "c": 5.164}, "sites": [["Pd", "2a", 0, 0.0933, 0], ["Cu", "2a", 0, 0.2359, 0.4821], ["Cu", "2b", 0.5, 0.4429, 0.548], ["Ga", "2a", 0, 0.4095, 0.867], ["Ga", "2b", 0.5, 0.0948, 0.667], ["Ga", "2b", 0.5, 0.2628, 0.1721]], "relaxed_in": "r²SCAN", "starting_structure": "a calculated one from the Alexandria database"}, "values": {"mean_charges_e": {"Pd": -0.62, "Cu": -0.17, "Ga": 0.32}, "charges_of_unlike_sites_e": {"Cu1": -0.1, "Cu2": -0.24, "Ga1": 0.27, "Ga2": 0.4, "Ga3": 0.29}, "mean_basin_volumes_Å3": {"Pd": 17.4, "Cu": 13.0, "Ga": 13.9}}, "ground_state": {"method": "r²SCAN", "program": "our DFT code", "energy_above_hull_meV_per_atom": 54, "magnetic_order": "none"}, "run_times": {"this_property": ["Our DFT code, r²SCAN single point with Bader charges (12 atoms, 504 k-points): 2.4 min on 4 vCPUs (Intel Xeon)."]}}